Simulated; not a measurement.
{"formula": "TlOsOCl4", "space_group": "C2/m", "property": "relaxed structure and formation energy", "method": {"name": "r²SCAN+rVV10", "program": "our DFT code", "known_error": "On layered crystals in our tests, it missed measured formation enthalpies by 0.08 eV per atom and volumes by 1.9% on average. Its competing phases and elements may have used any of our builds. Put on one zero, their energies agreed within 0.13 meV per atom in nine of ten, but about one magnetic run in fifty ended in another state."}, "notes": ["A learned potential took the relaxation's first steps, and DFT finished it. No distortion of lower symmetry was looked for, except any that an order of spins or orbitals brings, so the crystal may be unstable against one.", "The values with spin–orbit coupling rest on a further run, with no atom moved and the spins started along c. All the others leave it out. In our tests on six compounds, our DFT code and VASP differed by 0.01 eV per atom on average in the coupling's effect on the formation energy.", "The hull is built from a list of measured and predicted phases of these elements, in the same method. Most of those were relaxed by a learned potential and then loosely by DFT, which in a few left the potential's cell as it was.", "In our tests the cohesive energies of 22 transition metals missed by 0.4 eV per atom on average, and a compound carries its elements' errors in proportion.", "Without spin–orbit coupling, which lowers free atoms of Tl, Pb, Bi and Po, the cohesive energy is too high.", "A label such as Cl1 counts that element's sites, in the structure's order.", "The formation energy is relative to hcp Tl, hcp Os, O₂ molecules and Cl₂ molecules.", "Our list of phases has no other structure of this formula, so none was compared.", "Its gap is called direct or indirect in the zone of the magnetic cell, which is twice as large as the crystal's primitive cell and folds its bands.", "Its two gaps alone don't show whether spin–orbit coupling has inverted the bands.", "Without a U, the gap in r²SCAN+rVV10 of a compound with moments on an open d shell can be several times too narrow.", "The magnetic orders were compared without spin–orbit coupling, which is strong on Os, and can change which is lowest.", "r²SCAN+rVV10 can choose the wrong magnetic order, or give one to a crystal that really has none."], "caution": "Some of these results are doubtful; see the notes after them.", "structure": {"cell": {"a": 11.926, "b": 3.726, "c": 7.319, "beta": 108.94}, "sites": [["Tl", "2a", 0, 0, 0], ["Os", "2d", 0, 0.5, 0.5], ["O", "2c", 0, 0, 0.5], ["Cl", "4i", 0.3509, 0, 0.1975], ["Cl", "4i", 0.3588, 0, 0.6577]], "relaxed_in": "r²SCAN+rVV10", "before_relaxation": {"source": "a guess, made by putting other elements into another crystal's structure, and relaxing or resizing it with learned potentials", "space_group": "C2/m", "cell": {"a": 12.374, "b": 3.699, "c": 7.379, "beta": 108.72}, "sites": [["Tl", "2a", 0, 0, 0], ["Os", "2d", 0, 0.5, 0.5], ["O", "2c", 0, 0, 0.5], ["Cl", "4i", 0.3567, 0, 0.1985], ["Cl", "4i", 0.3631, 0, 0.6578]]}}, "values": {"formation_energy_eV_per_atom": -0.987, "energy_above_hull_meV_per_atom": 0, "cohesive_energy_eV_per_atom": 3.71, "band_gap_eV": 0.12, "gap_is_direct": false, "least_direct_gap_eV": 0.16, "density_g_per_cm3": 5.96, "volume_Å3_per_atom": 21.97, "magnetic_order": "antiferromagnetic", "kind_of_order_is_decided_in_this_method": true, "net_moment_μB_per_formula_unit": 0.0, "formation_energy_with_spin_orbit_eV_per_atom": -0.967, "band_gap_with_spin_orbit_eV": 0.11, "dimensions_of_bonding": 2, "is_polar": false, "nearest_neighbours_Å": {"Os–O": 1.86, "Os–Cl": 2.33, "Tl–Cl": 3.14}, "neighbours": {"Tl": "8 Cl (4 at 3.14 and 4 at 3.22 Å) [TlCl₈ cube]", "Os": "2 O at 1.86 Å (180° apart) and 4 Cl (2 at 2.33 and 2 at 2.35 Å) [OsO₂Cl₄ octahedron]", "O": "2 Os at 1.86 Å (180° apart)", "Cl1": "1 Os at 2.35 Å and 2 Tl at 3.22 Å", "Cl2": "1 Os at 2.33 Å and 2 Tl at 3.14 Å"}, "shortest_distances_of_other_pairs_Å": {"Tl–Tl": 3.73, "Os–Os": 3.73}, "lowest_mixture_of_other_formulas": [{"formula": "TlOs2O2Cl6", "space_group": "C2/m", "share_of_atoms": 0.786, "formation_energy_eV_per_atom": -0.958, "structure_is_by_analogy": true}, {"formula": "Tl2Cl3", "space_group": "Pnma", "share_of_atoms": 0.119, "formation_energy_eV_per_atom": -1.147, "structure_is_from": "the Materials Project"}, {"formula": "TlCl3", "space_group": "C2/m", "share_of_atoms": 0.095, "formation_energy_eV_per_atom": -0.939, "structure_is_from": "the Materials Project"}], "energy_above_that_mixture_meV_per_atom": -8}, "notes_on_the_results": {"notes": ["Through its 8 Cl, Tl shares faces with 2 Tl, and edges with 4 Os. Through its 2 O and 4 Cl, Os shares edges with 4 Tl, and corners with 2 Os (Os–O–Os 180°).", "The strongest bonds, judged by their lengths, form layers, and the shortest contact between those is Cl–Cl at 3.41 Å.", "The relaxed crystal is itself among the listed phases, one built by analogy with a form of KOsOCl₄.", "Against the structure on which the magnetic orders were first compared, the lowest one's relaxation strains the crystal by up to 1.2%."]}, "run_times": {"relaxation_and_ground_state": ["The learned potential PET-MAD, first guess at the structure, which DFT may not use (7 atoms): 13 s on 4 vCPUs (AMD EPYC).", "Our DFT code, r²SCAN+rVV10 single point, 5 runs (7 atoms): from 8 s to 18 s (both of those: 72 k-points, spin-polarised) on 4 vCPUs (Intel Xeon), summing to 66 s.", "Our DFT code, r²SCAN+rVV10 single point, 15 runs (spin-polarised, light settings): from 7 s (14 atoms, 108 k-points) to 33 s (28 atoms, 60 k-points) on 16 vCPUs, summing to 3.6 min.", "Our DFT code, r²SCAN+rVV10 relaxation, 9 runs: from 13 s (7 atoms, 240 k-points, 7 steps) to 67 s (14 atoms, 144 k-points, spin-polarised, 5 steps) on 16 vCPUs (Intel Xeon), summing to 6.2 min.", "Our DFT code, r²SCAN+rVV10 single point with band energies, 3 runs (14 atoms, spin-polarised): from 10 s (36 k-points, bands at 11 k-points) to 62 s (144 k-points, bands at 251 k-points) on 16 vCPUs (Intel Xeon), summing to 97 s.", "Our DFT code, r²SCAN+rVV10+SOC single point with band energies, 2 runs (14 atoms, 36 k-points): 43 s (with a search for the band edges over many further k-points) and 48 s (bands at 11 k-points) on 16 vCPUs (Intel Xeon).", "Together these used 3.5 vCPU-hours."]}}